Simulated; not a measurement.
{"fragment": "MoCl5", "formula": "MoCl5", "covered_by": "C2H5*, 4 in the cell, or 3.6 a nm²", "face": "Mo(110)", "about": "Part of a network of reactions for the thermal atomic layer deposition of Mo on itself. The slab was cut from the crystal at rev-vdW-DF2's lattice (a = 3.149 Å), and is 6.7 Å thick, with its lowest 50% of atoms held. In rev-vdW-DF2's tests of this slab with Cl, CO and an adatom, a finer k-mesh than the energies' moved an energy of adsorption by up to 0.03 eV (1.5%), a wider cell (where the site was the same) by 0.02 eV (0.8%), and more held layers by 0.02 eV (0.9%), where the percentages are of those energies' mean size. ", "method": "Plane-wave PAW DFT in our DFT code. rev-vdW-DF2 made the structures and vibrations, from starts that learned potentials proposed, and r²SCAN+rVV10, optB88-vdW and RPBE are single points on those structures. optB88-vdW is close kin to rev-vdW-DF2, so their agreement shows little. RPBE has no dispersion, so it binds large fragments too weakly, to the slab and to each other. A star marks what is adsorbed. Energies are electronic, with no zero-point energy unless they say so. PET-MAD ran with D3 dispersion. The slab is Mo64, with its lowest 32 atoms held, in a cell of 1.12 nm² by 25 Å, with a dipole correction. Its k-mesh is 2×2 shifted for structures and 3×3 for energies, which are extrapolated from a Gaussian smearing of 0.2 eV. Each energy had a search for lower electronic states. rev-vdW-DF2's also tested for a magnet, and the other methods have spin only where it found one. In a bond or a structure the slab's atoms are marked (s) and the layer's (l), and z is from the slab's highest atom under the layer alone. Atoms count as bonded within 1.22 times the sum of their covalent radii plus 0.1 Å, and hollows of different stacking aren't told apart. Wavenumbers are with the slab held still, so by the reduced mass the stretch of a bond to one of its atoms is too low, by up to about half where that atom is much the lighter. The layer is held still too, so the stretch of a heavy atom's bond to one of its light atoms can be several times too low. The layer's copies are spectators, and whatever the equation names is added to them. Every structure has that same count, which stay whole on the slab but are arranged anew, and its energy is taken against the layer alone, as its own search arranged it, which needn't be the lowest way. What is added can squeeze the spectators into the rest of a small cell, which can cost more than on a wide face at this coverage. Only a metal atom that is added, bare or in a complex, may bond to spectators, and not if one of its ligands is their like. Any other bond to one counts as another species, and so as another step. Whether such a layer would form, or last at a process's temperature, isn't tested here.", "the_layer_alone_in_rev-vdW-DF2": {"copies_by_their_bonds": {"C to 1 Mo; C to 3 Mo; H to 1 Mo (×3)": 4}}, "known_errors": ["Against 9 binding energies of H, O and small molecules on Ru, Rh and Ir, derived from measurements, the mean absolute error was 0.33 eV (29% of the mean size) in rev-vdW-DF2, 0.49 (43%) in r²SCAN+rVV10, 0.33 (29%) in optB88-vdW and 0.29 (25%) in RPBE. In rev-vdW-DF2, all of them were too strong. RPBE's error is mostly that of NH₃ and two alkanes, which it binds too weakly or not at all. In rev-vdW-DF2, 7 differences between them of over 0.2 eV (0.61 on average) were 25% off, and 100% had the right sign. So rev-vdW-DF2 missed our pass mark (0.2 eV and 25%, with differences under 50% off and 85% right in sign). Trends between faces are barely tested. No measured case had a halogen, a precursor or a large ligand, or was on Mo or a compound.", "In all 26 whole reactions that were checked against tabulated enthalpies (of metal halides, carbonyls and RuO₄), all four methods put the way from the gaseous precursor to the film too far uphill, by a mean 1.6 to 1.9 eV a molecule (47% to 57% of the mean size). Their spread doesn't show this error, and how it's shared among the steps is unknown.", "That check is of clean faces. Among spectators only two values were checked, water's binding among O on Ru and CO's barrier to burning among O on Rh (with 0.44 of a layer, against the measured 0.5), and the mean absolute error was 0.18 eV (20% of the mean size) in rev-vdW-DF2, 0.33 (37%) in r²SCAN+rVV10, 0.18 (21%) in optB88-vdW and 0.27 (30%) in RPBE. These are too few for a pass.", "A lower arrangement may exist. A fragment that is no step's reactant has seldom had such a start.", "Of 161 random states and tops on covered faces, a search twice as long from another seed found one lower by over 0.1 eV for 29 (18%), by 1.12 eV at most, and only a higher one for 25. It found one for 1 of the 2 that had none.", "In 14 random cases with no spin in the narrower cells, VASP's r²SCAN+rVV10 gave the saddles' heights over their two ends within 0.008 eV of this program's on average (1.0% of their mean size), and 0.04 eV at worst."], "search": "The learned potential PET-MAD relaxed 56 starts, and then 32 changes to the lowest. The starts brought the free molecule down onto the layer or into a hole in it, or took its poses from the clean face, so a lower form may lie behind a barrier. Some were set aside, as it broke up (7 starts). Another learned potential relaxed the lowest again. DFT relaxed 5 of the proposed structures.", "reaction": "MoCl5(g) → MoCl5*", "its_energy_eV": {"covered": {"rev-vdW-DF2": -5.79, "r²SCAN+rVV10": -6.2, "optB88-vdW": -5.87, "RPBE": -3.06, "range": "3.14 eV, 60% of their mean size (0.41 eV without RPBE)", "signs": "agree"}, "clean": {"rev-vdW-DF2": -6.33, "r²SCAN+rVV10": -6.95, "optB88-vdW": -6.17, "RPBE": -4.09}}, "rise_from_the_clean_face_eV": {"rev-vdW-DF2": 0.54, "r²SCAN+rVV10": 0.75, "optB88-vdW": 0.3, "RPBE": 1.03, "range": "0.73 eV, 111% of their mean size (0.45 eV without RPBE)", "signs": "agree"}, "entrance": "PET-MAD pressed the molecule through the layer onto the slab and lifted it off in several ways, and DFT relaxed only the highest point of the lowest one or two, with the height of its centre held and springs that keep its bonds from stretching far, which can raise it. A point whose layer then moved by over 0.8 Å is passed over, so the easiest way in may be lower. It lay 4.9 Å from the slab, and at -1.11 eV against the free molecule in rev-vdW-DF2. So no clear barrier over the gas was seen, but the potential may hide one further in.", "in_rev-vdW-DF2": {"bonded": "Mo to 4 Mo; Cl to 1 Mo (×3); Cl to 2 Mo", "bonded_on_the_clean_face": "Mo to 4 Mo; Cl to 3 Mo (×4)", "bonds_to_the_slab_Å": {"Mo1–Mo(s)": [2.59, 2.82, 2.98, 3.16], "Cl2–Mo(s)": [2.43], "Cl3–Mo(s)": [2.46], "Cl4–Mo(s)": [2.53, 2.6], "Cl5–Mo(s)": [2.47]}, "own_bonds_Å": {"Mo1–Cl2": 2.48, "Mo1–Cl3": 2.46, "Mo1–Cl4": 2.61, "Mo1–Cl5": 2.43, "Mo1–Cl6": 2.42}, "bader_charge_e": -1.83, "bader_charges_e": {"Mo1": 1.04, "Cl2": -0.57, "Cl3": -0.56, "Cl4": -0.59, "Cl5": -0.56, "Cl6": -0.59}, "work_function_eV": {"the_layer_alone": 3.19, "with_it": 4.69}, "wavenumbers_cm-1": "53 60 93 102 130 136 159 163 174 187 206 221 231 233 262 271 281 310", "to_the_nearest_spectators_Å": ["Cl4–H(l) 2.50", "Cl2–H(l) 2.56", "Cl2–H(l) 3.00"], "structure_Å": "Mo1 0.00 0.00 2.14; Cl2 1.95 -1.50 2.48; Cl3 -2.14 1.20 2.39; Cl4 0.79 2.49 2.08; Cl5 -1.24 -2.07 2.45; Cl6 0.27 0.35 4.52; Mo(s) 1.80 -1.53 0.05; Mo(s) 0.98 1.00 -0.04; Mo(s) -0.93 -1.63 0.04; Mo(s) -1.81 0.94 -0.03; Mo(s) 0.07 3.55 -0.10; H(l) 2.96 1.28 1.83; H(l) 2.22 -3.94 3.21; H(l) 4.89 -1.79 2.01"}, "doubts": ["Some of these results are doubtful; see the notes after them."], "notes_on_the_results": {"doubts": ["On PET-MAD 7 of 56 starts of MoCl5* broke up, so it may split where it reaches the slab, as most of those starts put it in a ready hole in the layer. Its state is only the lowest that stayed whole.", "In rev-vdW-DF2 2 of 4 starts of MoCl5* on the clean face didn't stay as they were. The lowest of those became MoCl* + 4 Cl*, 1.61 eV below the given state, which may be short-lived.", "On PET-MAD 62 of 64 starts of MoCl5* on the clean face broke up, so it may split as it lands. Its state is only the lowest that stayed whole."]}, "run_times": ["a search for a fragment's layers with the learned potential PET-MAD (141 atoms): 2,968 s on 16 vCPUs (AMD EPYC).", "anneals by molecular dynamics, and relaxations with a learned potential, and not DFT (92 atoms): 131 s on one shared H100.", "relaxations with a learned potential, and not DFT, 2 runs (92 to 98 atoms): 2 s each on one shared H100.", "rev-vdW-DF2 relaxation of a slab in our DFT code, 10 runs (92 to 98 atoms): 65 to 449 s each on 16 vCPUs (AMD EPYC, Intel Xeon).", "rev-vdW-DF2 single point on a slab in our DFT code, with a search for lower electronic states, 6 runs (92 to 98 atoms): 41 to 778 s each on 16 vCPUs (AMD EPYC, Intel Xeon).", "a search for a fragment's poses with the learned potential PET-MAD (70 atoms): 334 s on 16 vCPUs (AMD EPYC).", "a search for a fragment's poses among spectators with the learned potential PET-MAD (98 atoms): 1,342 s on 16 vCPUs (AMD EPYC).", "r²SCAN+rVV10 single point on a slab in our DFT code, with a search for lower electronic states, 4 runs (92 to 98 atoms): 171 to 798 s each on 16 vCPUs (AMD EPYC, Intel Xeon).", "optB88-vdW single point on a slab in our DFT code, with a search for lower electronic states, 4 runs (92 to 98 atoms): 62 to 656 s each on 16 vCPUs (AMD EPYC, Intel Xeon).", "RPBE single point on a slab in our DFT code, with a search for lower electronic states, 4 runs (92 to 98 atoms): 38 to 259 s each on 16 vCPUs (AMD EPYC).", "rev-vdW-DF2 force constants of an adsorbate by finite differences in our DFT code (98 atoms): 1,123 s on 16 vCPUs (Intel Xeon).", "rev-vdW-DF2 relaxation with a molecule's height held in our DFT code, with the learned potential PET-MAD choosing the steps, 2 runs (98 atoms): 434 to 652 s each on 16 vCPUs (Intel Xeon)."]}